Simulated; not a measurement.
{"formula": "Rb2TiSb2Se6", "space_group": "C2/m", "property": "band gap", "method": {"name": "HSE06, without phonons or spin–orbit coupling, but for the values that name the coupling", "program": "dft", "known_error": "In our tests on 150 semiconductors to which it gave 1 to 4 eV, HSE06 missed the measured gap by 0.3 eV on average, and was up to about 1 eV too narrow in ionic ones."}, "notes": ["The change that spin–orbit coupling makes to the gap is from HSE06 made self-consistent with it.", "Coordinates of k are in the reciprocal axes of the conventional cell."], "structure": {"cell": {"a": 6.961, "b": 11.971, "c": 8.366, "beta": 107.38}, "sites": [["Rb", "4g", 0, 0.1741, 0], ["Ti", "2c", 0, 0, 0.5], ["Sb", "4h", 0, 0.3314, 0.5], ["Se", "4i", 0.2389, 0, 0.3143], ["Se", "8j", 0.2225, 0.1522, 0.6886]], "relaxed_in": "r²SCAN+rVV10", "starting_structure": "a calculated one from the Alexandria database"}, "values": {"band_gap_eV": 1.03, "gap_type": "indirect", "valence_top_at": "zone-boundary point k = (0.5, 0.5, 0)", "conduction_bottom_at": "zone-boundary point k = (0, 1, 0.5)", "least_direct_gap_eV": 1.07, "least_direct_gap_at": "zone-boundary point k = (0.5, 0.5, 0)", "band_gap_with_spin_orbit_eV": 1.0, "least_direct_gap_with_spin_orbit_eV": 1.04}, "ground_state": {"method": "r²SCAN+rVV10", "program": "dft", "energy_above_hull_meV_per_atom": 20, "band_gap_eV": 0.63, "band_gap_with_spin_orbit_eV": 0.62, "magnetic_order": "none"}, "run_times": {"this_property": ["HSE06 single point with band energies, 2 runs (11 atoms): 20 s (12 k-points, bands at 2 k-points) and 47 s (48 k-points, bands at 6 k-points) on 16 vCPUs (Intel Xeon).", "HSE06 single point (11 atoms, 48 k-points): 27 s on 16 vCPUs (Intel Xeon).", "HSE06+SOC single point with band energies (11 atoms, 12 k-points, bands at 2 k-points): 47 s on 16 vCPUs (AMD EPYC).", "Together these used 38 vCPU-minutes."]}}